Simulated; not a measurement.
{"material": "amorphous Ta₀.₇La₀.₃O₂.₂ on 4H-SiC", "family": "amorphous insulators on GaN and silicon carbide", "design": {"channel": "4H-SiC", "host": "Ta", "guest": "La", "share": 0.3, "nitrogen": 0}, "what": "one cell of amorphous Ta₀.₇La₀.₃O₂.₂", "formula": "La9Ta21O66", "method": "Quenched from the melt with the learned potential PET-MAD, which also gave the vibrations, and relaxed with its cell in r²SCAN (our DFT code). The gap with vibrations is from one snapshot, so its difference from the gap at rest is noisy. A gap is at Γ. It passes over one filled level for every 20 anions, and up to as many empty ones that are spread over fewer than ten atoms. The optical permittivity is from r²SCAN in VASP.", "check_against_measurements": {"summary": "Barriers for holes were compared with 18 photoemission values from three groups, mostly of simple oxides on GaN. A change of insulator within one group's values was 0.63 eV off, against 1.03 eV for predicting no change, but among the metal oxides alone it was hardly better than predicting no change. Barriers for electrons failed the same check (1.6 eV off, no better than no change), and oxynitrides, the interface's own dipole and the other properties are unchecked.", "properties": {"barrier for holes": {"bar": "missed, with an error in a change of 0.63 eV, where 0.5 was allowed and predicting no change gives 1.03", "least_change_taken_as_resolved": "0.65 eV"}}, "failed": {"barrier for electrons": "an error in a change of 1.63 eV, against a bar of 0.50 and 1.60 for predicting no change"}}, "caveats": ["The hybrid's gaps of these glasses can miss those of real films by about 2 eV either way. Silica's is 9.9 eV against a measured 8.9 (Afanas'ev and Stesmans, 2000), and MgO's barriers on GaN are 2.3 eV for holes and 0.1 for electrons, against a measured 1.2 and 2.8 (Supardan and colleagues, 2019)."], "caution": "Some of these results are doubtful; see the notes after them.", "quench_ps": 14.1, "partly_crystallised": false, "density_g_cm3": 7.383, "optical_permittivity_zz": 4.192, "gap_ev": {"r2scan": 4.041, "hse06": 5.119, "dielectric_dependent_pbe0": 5.782, "dielectric_dependent_pbe0_with_vibrations": 5.364}, "cations": {"La": {"anions_around": 7.556, "median_bond_angstrom": 2.489}, "Ta": {"anions_around": 5.762, "median_bond_angstrom": 1.976}}, "largest_force_left_ev_angstrom": 0.016, "structure_from_learned_potential": {"lattice_angstrom": [[11.104, 0.0, 0.0], [0.0, 11.104, 0.0], [0.0, 0.0, 11.104]], "sites_fractional": [["O", 0.1515, 0.1759, 0.2281], ["O", 0.3811, 0.1367, 0.2841], ["La", 0.3938, 0.5306, 0.8273], ["La", 0.7863, 0.2902, 0.4589], ["O", 0.5387, 0.6573, 0.7196], ["O", 0.7447, 0.618, 0.8429], ["O", 0.6887, 0.9071, 0.6201], ["O", 0.4386, 0.9214, 0.1351], ["Ta", 0.3147, 0.2228, 0.9383], ["La", 0.3215, 0.344, 0.2385], ["O", 0.7948, 0.3382, 0.8376], ["Ta", 0.9896, 0.2834, 0.2411], ["O", 0.3429, 0.4753, 0.4142], ["La", 0.5327, 0.0443, 0.6779], ["O", 0.1908, 0.6721, 0.4702], ["O", 0.0785, 0.9266, 0.8488], ["Ta", 0.1457, 0.7532, 0.1785], ["O", 0.6704, 0.4769, 0.3673], ["O", 0.132, 0.4258, 0.3096], ["O", 0.313, 0.6479, 0.6727], ["Ta", 0.2376, 0.972, 0.7865], ["O", 0.5892, 0.9753, 0.2927], ["O", 0.7312, 0.3227, 0.0582], ["Ta", 0.1762, 0.4992, 0.4565], ["Ta", 0.994, 0.8248, 0.7281], ["O", 0.4996, 0.4381, 0.1807], ["La", 0.9676, 0.4569, 0.7084], ["O", 0.2001, 0.3893, 0.5924], ["O", 0.9055, 0.1553, 0.1883], ["O", 0.8642, 0.0994, 0.9276], ["O", 0.5728, 0.7418, 0.2918], ["O", 0.157, 0.8608, 0.6538], ["La", 0.5317, 0.5683, 0.505], ["Ta", 0.6795, 0.743, 0.7255], ["Ta", 0.6581, 0.4142, 0.208], ["O", 0.6397, 0.8128, 0.0617], ["O", 0.7204, 0.6767, 0.5769], ["Ta", 0.7187, 0.8452, 0.2201], ["O", 0.9341, 0.7898, 0.5624], ["O", 0.1634, 0.5995, 0.0813], ["Ta", 0.4876, 0.8366, 0.9776], ["Ta", 0.7279, 0.1802, 0.9565], ["Ta", 0.741, 0.4724, 0.9408], ["Ta", 0.8298, 0.9299, 0.5298], ["O", 0.3265, 0.3246, 0.7932], ["O", 0.3154, 0.7312, 0.2359], ["O", 0.952, 0.998, 0.6442], ["O", 0.9247, 0.5146, 0.9675], ["O", 0.2626, 0.3674, 0.0203], ["O", 0.8329, 0.8297, 0.7993], ["O", 0.0402, 0.6986, 0.2862], ["O", 0.4318, 0.7563, 0.4724], ["O", 0.0662, 0.0021, 0.4214], ["O", 0.9919, 0.2427, 0.4085], ["Ta", 0.2908, 0.7721, 0.5718], ["La", 0.0218, 0.0298, 0.0606], ["O", 0.0477, 0.8076, 0.052], ["O", 0.5871, 0.4328, 0.876], ["Ta", 0.2801, 0.2382, 0.6405], ["O", 0.0043, 0.5117, 0.51], ["O", 0.6388, 0.0814, 0.0608], ["O", 0.0389, 0.3306, 0.078], ["O", 0.5754, 0.868, 0.8308], ["O", 0.3562, 0.1116, 0.7906], ["O", 0.843, 0.0871, 0.4739], ["O", 0.1672, 0.9291, 0.2136], ["O", 0.8552, 0.3896, 0.2657], ["O", 0.4401, 0.6828, 0.9716], ["O", 0.6155, 0.1852, 0.827], ["O", 0.6158, 0.2392, 0.2578], ["O", 0.1569, 0.1174, 0.6863], ["O", 0.4282, 0.1861, 0.0565], ["O", 0.3303, 0.9008, 0.9079], ["O", 0.3612, 0.9138, 0.6659], ["O", 0.1886, 0.1176, 0.9455], ["Ta", 0.526, 0.105, 0.1978], ["Ta", 0.2054, 0.0514, 0.3398], ["O", 0.9508, 0.2582, 0.6289], ["O", 0.6998, 0.54, 0.0908], ["O", 0.8373, 0.9194, 0.1293], ["Ta", 0.4329, 0.8336, 0.2962], ["O", 0.3261, 0.9367, 0.3975], ["Ta", 0.0273, 0.1314, 0.5487], ["Ta", 0.0936, 0.4693, 0.9999], ["O", 0.4163, 0.192, 0.5701], ["La", 0.8598, 0.7379, 0.0002], ["O", 0.1997, 0.1735, 0.48], ["O", 0.7519, 0.4299, 0.6224], ["O", 0.8016, 0.7, 0.2114], ["O", 0.5052, 0.42, 0.6561], ["La", 0.8687, 0.639, 0.4035], ["O", 0.0151, 0.6695, 0.7728], ["O", 0.1347, 0.4611, 0.8415], ["O", 0.6524, 0.213, 0.6025], ["Ta", 0.642, 0.3396, 0.714], ["O", 0.7935, 0.8549, 0.3826]]}, "structure_after_r2scan": {"lattice_angstrom": [[11.08, -0.12, -0.073], [-0.12, 11.108, -0.057], [-0.073, -0.057, 11.16]], "sites_fractional": [["O", 0.1467, 0.1736, 0.2308], ["O", 0.3777, 0.1297, 0.2856], ["La", 0.3895, 0.5353, 0.8175], ["La", 0.7892, 0.2925, 0.4629], ["O", 0.5388, 0.6568, 0.717], ["O", 0.742, 0.6184, 0.8479], ["O", 0.6909, 0.906, 0.6274], ["O", 0.4385, 0.9264, 0.133], ["Ta", 0.317, 0.2271, 0.9388], ["La", 0.3212, 0.3412, 0.239], ["O", 0.7924, 0.3369, 0.8386], ["Ta", 0.9877, 0.2804, 0.2412], ["O", 0.3448, 0.4771, 0.4118], ["La", 0.5363, 0.0428, 0.68], ["O", 0.1909, 0.6725, 0.4579], ["O", 0.086, 0.9269, 0.8467], ["Ta", 0.1438, 0.7557, 0.1739], ["O", 0.6752, 0.4797, 0.3693], ["O", 0.1319, 0.4209, 0.3119], ["O", 0.3153, 0.6495, 0.6559], ["Ta", 0.2428, 0.9729, 0.781], ["O", 0.5842, 0.9739, 0.2953], ["O", 0.7255, 0.3211, 0.0569], ["Ta", 0.1784, 0.4973, 0.4569], ["Ta", 0.9982, 0.8228, 0.7298], ["O", 0.5011, 0.438, 0.1866], ["La", 0.9709, 0.4582, 0.711], ["O", 0.2073, 0.3901, 0.5922], ["O", 0.9023, 0.1544, 0.1787], ["O", 0.8601, 0.097, 0.9265], ["O", 0.567, 0.7403, 0.2893], ["O", 0.1602, 0.8585, 0.652], ["La", 0.5318, 0.5719, 0.5042], ["Ta", 0.682, 0.7424, 0.7304], ["Ta", 0.6601, 0.4129, 0.2108], ["O", 0.6383, 0.8101, 0.0649], ["O", 0.7243, 0.6781, 0.5818], ["Ta", 0.7161, 0.8455, 0.2248], ["O", 0.936, 0.7918, 0.5632], ["O", 0.1648, 0.6012, 0.0812], ["Ta", 0.4886, 0.8389, 0.9781], ["Ta", 0.7253, 0.1771, 0.9577], ["Ta", 0.7399, 0.469, 0.9408], ["Ta", 0.8298, 0.9289, 0.5351], ["O", 0.3289, 0.3276, 0.7946], ["O", 0.3144, 0.7396, 0.2291], ["O", 0.9571, 0.997, 0.6469], ["O", 0.9276, 0.515, 0.9649], ["O", 0.2636, 0.3692, 0.0227], ["O", 0.8403, 0.8244, 0.8039], ["O", 0.0349, 0.6995, 0.2765], ["O", 0.4374, 0.7625, 0.47], ["O", 0.06, 0.0017, 0.4214], ["O", 0.9881, 0.2387, 0.407], ["Ta", 0.2896, 0.7769, 0.56], ["La", 0.0223, 0.0296, 0.0562], ["O", 0.0477, 0.8076, 0.0448], ["O", 0.5848, 0.4341, 0.8723], ["Ta", 0.2851, 0.2383, 0.6413], ["O", 0.0062, 0.5099, 0.5101], ["O", 0.6338, 0.0783, 0.06], ["O", 0.039, 0.334, 0.0825], ["O", 0.5797, 0.867, 0.834], ["O", 0.3579, 0.1162, 0.79], ["O", 0.8412, 0.0868, 0.4829], ["O", 0.1619, 0.9311, 0.2125], ["O", 0.8527, 0.3833, 0.2672], ["O", 0.4346, 0.6866, 0.9661], ["O", 0.6111, 0.1871, 0.8287], ["O", 0.6154, 0.2379, 0.2576], ["O", 0.1602, 0.1168, 0.6848], ["O", 0.427, 0.1895, 0.0622], ["O", 0.3362, 0.9068, 0.9037], ["O", 0.364, 0.9161, 0.6622], ["O", 0.1876, 0.1255, 0.9463], ["Ta", 0.5211, 0.1027, 0.1959], ["Ta", 0.2007, 0.0497, 0.3417], ["O", 0.9552, 0.2596, 0.6285], ["O", 0.7062, 0.5363, 0.0926], ["O", 0.838, 0.9162, 0.1359], ["Ta", 0.4343, 0.8376, 0.2987], ["O", 0.3142, 0.9288, 0.4023], ["Ta", 0.027, 0.1313, 0.5498], ["Ta", 0.0955, 0.4691, 0.0004], ["O", 0.4168, 0.1865, 0.5698], ["La", 0.8544, 0.7326, 0.0116], ["O", 0.1975, 0.1739, 0.4806], ["O", 0.7524, 0.4304, 0.6261], ["O", 0.7938, 0.6995, 0.2187], ["O", 0.5032, 0.4181, 0.6503], ["La", 0.8728, 0.6421, 0.407], ["O", 0.0243, 0.6665, 0.7633], ["O", 0.1375, 0.4588, 0.843], ["O", 0.6519, 0.213, 0.6031], ["Ta", 0.6389, 0.3405, 0.7131], ["O", 0.7878, 0.8556, 0.3877]]}, "notes_on_the_results": {"known_limit": "Against 12 measured cases on GaN and SiC, ten of this method's conduction edges were within about 0.8 eV, as often high as low. MgO's was about 3 eV too low, and that of an oxide of Al and Ti 1.5 eV too high. So a change in the barrier for electrons between insulators was no better than predicting none. "}, "run_times": ["r²SCAN and HSE06 on the channel's crystal in our DFT code (8 atoms): 8 s on 16 vCPUs (Intel Xeon).", "melt, quench and vibrations of the glass with PET-MAD, 6 runs (96 atoms): 793 to 2,011 s each on 4 vCPUs (AMD EPYC, Intel Xeon).", "r²SCAN relaxation of the glass in our DFT code, 6 runs (96 atoms): 142 to 574 s each on 16 vCPUs (AMD EPYC, Intel Xeon).", "levels of the glass in our DFT code, once with HSE06 and twice with dielectric-dependent PBE0, 6 runs (96 atoms): 222 to 411 s each on 16 vCPUs (AMD EPYC, Intel Xeon).", "melt and quench of the insulator on the channel with PET-MAD, 10 runs (276 atoms): 872 to 1,686 s each on 16 vCPUs (AMD EPYC, Intel Xeon).", "r²SCAN relaxation of the stack in our DFT code, 10 runs (372 atoms): 216 to 773 s each on 16 vCPUs (AMD EPYC, Intel Xeon)."]}